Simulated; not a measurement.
{"formula": "Cu2MgTiS4", "space_group": "I-42m", "property": "point defect", "of": {"defect": "Cu vacancy"}, "method": {"name": "DD-RSH-CAM supercell at one k-point, with the atoms held where r²SCAN left them after a search in PBEsol, and corrected for its size", "program": "VASP 6.6.1, with our DFT code for the band gap and the permittivities, and pydefect 0.10.1 for the correction"}, "notes": ["Charges from +1 to −1 were calculated, in a supercell of 48 atoms whose images lie 10.1 Å apart. There, at one mean-value k-point, away from Γ, VASP relaxed six defect structures with PBEsol, and then, with r²SCAN, the best at each charge that the defect held. A relaxation stops, often at its first step in the second functional, once it is predicted to gain under 4 meV more in the first or 8 meV in the second, and that gain is counted. One that runs out of steps may have up to 50 meV left. The size correction (after Kumagai and Oba) uses a static permittivity of 11.0 to 13.0 by axis.", "The remaining notes are on the crystal's structure and ground state.", "r²SCAN puts Cu's and Ag's filled d levels too high, so such a compound's gap is typically 0.6 to 1.1 eV too narrow, and can close."], "caution": "Some of these results are doubtful; see the notes after them.", "values": {"host_band_gap_eV": 2.63, "stable_charges": [0, -1], "transition_levels": [{"charges": "0/-1", "above_valence_band_eV": 0.9, "below_conduction_band_eV": 1.73}]}, "structure": {"cell": {"a": 5.466, "c": 10.481}, "sites": [["Cu", "4d", 0, 0.5, 0.25], ["Mg", "2a", 0, 0, 0], ["Ti", "2b", 0, 0, 0.5], ["S", "8i", 0.2373, 0.2373, 0.3694]], "relaxed_in": "r²SCAN", "starting_structure": "a calculated one from the Alexandria database"}, "ground_state": {"method": "r²SCAN", "program": "our DFT code", "energy_above_hull_meV_per_atom": 45, "magnetic_order": "none"}, "notes_on_the_results": {"notes": ["VASP then ran DD-RSH-CAM on two of the defect's structures and on the perfect cell, with the atoms held. Those are the states that were stable in r²SCAN or might become so, and the hybrid hasn't tested any other charge. The valence-band top is the perfect cell's highest level, moved by r²SCAN's step from its k-point to the true top, and the gap of 2.6 eV is DD-RSH-CAM's by our DFT code. DD-RSH-CAM's share of exact exchange falls from 100% at short range to 11% at long range, which is the inverse of the crystal's electronic permittivity, and is half way between at 0.4 Å. Where a band edge is made of d levels whose shell isn't full, DD-RSH-CAM's gap can be far too wide: by 1 to 3 eV in the monoxides from MnO to NiO (Liu et al., 2020, J. Phys.: Condens. Matter 32, 015502). In our tests it is 0.7 eV too wide in TiO₂, whose shell is empty, and in LiCoO₂, whose cobalt has no moment, it is 6.5 eV where HSE06 gives 4.2. In our tests DD-RSH-CAM gives Cu₂O its measured gap, but makes those of CuCl, CuBr and CuI 0.5 to 0.8 eV too wide.", "As the Fermi level rises through the gap, the defect's charge goes from 0 to −1. (0/−1) lies 0.90 eV above the valence-band top and 1.73 eV below the conduction-band bottom. No positive state was found to be stable in the gap.", "Counting from the valence-band top, the study from r²SCAN's energies, in HSE06's gap of 1.9 eV, has (0/−1) shallow, about 0.16 eV from the valence-band top by a hydrogen-like model.", "At a charge of −1, its 4 nearest S (at first 2.30 Å away) move by under 0.05 Å on average. At a charge of 0, with one unpaired electron and 90% of the atoms' spin on one Cu, its 4 nearest S (at first 2.30 Å away) move about 0.05 Å outwards.", "At a charge of 0, DD-RSH-CAM leaves a force of 1.0 eV/Å, net of any in the perfect cell, on an atom, so that state might gain up to some tenths of an eV by relaxing."], "on_the_method": {"known_error": "This sort of defect wasn't checked systematically, but donors' levels deeper than 0.1 eV were 0.4 eV from measured ones on average, and anion vacancies' 0.2 eV."}}, "run_times": {"this_property": ["Our DFT code, r²SCAN DFPT permittivity and Born charges with their ground state (8 atoms, 147 k-points, further k-points of its own for the field's response): 13 s on 16 vCPUs (Intel Xeon).", "Our DFT code, RPA@r²SCAN dielectric matrix at one q-point with its ground state (8 atoms, 4 k-points, 653 empty bands, 150 eV screening cutoff): 14 s on 16 vCPUs (Intel Xeon).", "Our DFT code, DD-RSH-CAM single point (8 atoms, 5×5×5 k-mesh): 70 s on 16 vCPUs (Intel Xeon).", "Our DFT code, DD-RSH-CAM's screened stand-in single point with band energies (8 atoms, 5×5×5 k-mesh, bands at 4 k-points): 83 s on 16 vCPUs (Intel Xeon).", "Our DFT code, r²SCAN single point (8 atoms, 75 k-points): 9 s on 4 vCPUs (Intel Xeon).", "Our DFT code, HSE06 single point with band energies (8 atoms, 5×5×5 k-mesh, bands at 4 k-points): 45 s on 16 vCPUs (AMD EPYC).", "Our DFT code, r²SCAN single point with band energies (8 atoms, 147 k-points, bands at 4 k-points): 10 s on 4 vCPUs (Intel Xeon).", "Our DFT code, r²SCAN DFPT Γ-point phonons, permittivity and Born charges with their ground state (8 atoms, 147 k-points, further k-points of its own for the field's response): 55 s on 16 vCPUs (Intel Xeon).", "pydefect, finite-size charge corrections, 6 runs: 2 to 3 s each on 4 vCPUs (AMD EPYC), summing to 13 s.", "Its runs, timed or not, include those on the perfect crystal, and the semilocal search for the defect's structures."]}}